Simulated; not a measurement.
{"material": "amorphous Si₆₃Ba₂₀B₁₇ oxide", "family": "silicate glasses and oxynitrides", "design": {"base": "Si", "second": "Ba", "second_percent": 20, "third": "B", "third_percent": 17, "fourth": null, "fourth_percent": 0, "nitrogen": 0}, "nominal_atomic_percent": {"B": 6.26, "Ba": 7.37, "O": 63.17, "Si": 23.2}, "method": "One cell of this glass, which learned potentials quenched from the melt and DFT then relaxed. One cell's values scatter about the glass's. Springs kept the hot anions from pairing. So fast a quench leaves more disorder than a real glass has, and the composition may really crystallise or unmix. VASP then calculated the cells in r²SCAN+rVV10 at one k-point, without spin. A learned potential proposes how the ions follow a strain or a field, and directions in which it slides are pinned. That can leave one cell's modulus a fifth too high. The moduli are Voigt's averages, an upper bound. Neighbours are counted within 1.32 times the cation's usual distance to its three nearest anions, and their means are over the cations. The mean bond length averages each kind of bond's median. The formation energy is from the elements' crystals and molecules, with no correction. The electrons' responses are plain r²SCAN's. The spectrum is of independent electrons on a finer mesh, with the empty bands raised by HSE06's shift. Tauc's line is fitted where α is 30,000 to 200,000 per cm, and no gap is given where it ends well below the cells' lowest transitions. The index is at 633 nm, from ε∞ in a finite field, with that spectrum's dispersion.", "check_against_measurements": {"summary": "Against measurements on dense films and bulk glasses of oxides and oxynitrides, this method's mean error, and its root-mean-square error in a change, were: density 1% low and 5% (45 cases); Young's modulus 18% low and 21% (29 cases); index 1% high and 3% (34 cases); dielectric constant κ 3% low and 37% (76 cases); Tauc gap 13% low and 23% (31 cases, and 1 with no value). Over amorphous materials of all sorts, they were 1% high and 2% for 50 bond lengths, and 1% high and 13% for 53 coordination numbers. No formation energy or thermal conductivity was compared.", "properties": {"density": {"bar": "met", "least_change_taken_as_resolved": "12%"}, "Young's modulus": {"bar": "missed, with an error in a change of 21% (23% among films), against a bar of 11% and 64% for predicting no change", "least_change_taken_as_resolved": "26%"}, "refractive index": {"bar": "missed, with an error in a change of 4.1% among films, against a bar of 3.5% and 19% for predicting no change", "least_change_taken_as_resolved": "7%"}, "dielectric constant κ": {"bar": "missed, with an error in a change of 37% (45% among films), against a bar of 15% and 90% for predicting no change", "least_change_taken_as_resolved": "57%"}, "Tauc gap": {"bar": "missed, with an error in a change of 23%, against a bar of 9% and 39% for predicting no change", "least_change_taken_as_resolved": "26%"}, "mean bond length": {"bar": "missed, with an error in a change of 2.7% among films, against a bar of 2% and 22% for predicting no change", "least_change_taken_as_resolved": "4%"}, "mean coordination number": {"bar": "missed, with an error in a change of 13% (15% among films), against a bar of 10% and 69% for predicting no change", "least_change_taken_as_resolved": "17%"}}}, "atoms_in_the_cell": {"B": 6, "Ba": 7, "O": 62, "Si": 23}, "density_g_per_cm3": 3.048, "youngs_modulus_gpa": 52.134, "mean_coordination": 4.389, "mean_bond_length_angstrom": 1.951, "formation_energy_ev_per_atom": -2.985, "static_dielectric_constant": 6.24, "refractive_index": 1.561, "tauc_gap_ev": 6.426, "bulk_modulus_gpa": 35.074, "shear_modulus_gpa": 20.816, "electronic_dielectric_constant": 2.402, "hse06_gap_between_levels_at_gamma_ev": 5.269, "failures": [], "structure_from_the_learned_potential": {"cubic_cell_side_angstrom": 11.384, "positions_angstrom": {"B": [[2.715, 1.665, 1.192], [4.858, 9.87, 6.11], [2.8, 1.333, 3.53], [0.181, 11.316, 0.12], [8.664, 2.201, 4.184], [3.159, 2.152, 7.977]], "Ba": [[0.326, 2.715, 6.741], [4.314, 8.303, 3.199], [0.049, 7.326, 4.692], [3.116, 4.411, 4.138], [5.617, 1.697, 5.819], [9.019, 7.554, 0.735], [5.434, 5.419, 0.399]], "O": [[3.853, 10.628, 5.601], [9.612, 7.151, 8.276], [8.724, 2.422, 2.835], [2.932, 2.549, 6.737], [1.237, 10.806, 6.315], [8.111, 9.291, 5.575], [2.458, 2.448, 0.11], [1.415, 5.945, 2.846], [9.312, 8.283, 3.417], [2.054, 8.996, 4.503], [4.84, 8.485, 6.13], [1.312, 5.056, 6.132], [7.978, 10.373, 0.748], [4.729, 3.67, 10.229], [11.309, 6.233, 9.79], [2.056, 1.993, 8.861], [0.897, 7.135, 7.663], [6.726, 0.801, 2.266], [2.067, 5.099, 8.802], [10.356, 11.157, 0.713], [6.56, 3.37, 1.455], [5.132, 5.752, 3.434], [7.92, 1.376, 4.865], [7.524, 3.551, 6.773], [6.831, 2.519, 9.078], [2.227, 8.415, 10.305], [9.241, 2.119, 8.237], [8.763, 4.571, 8.806], [7.413, 6.198, 2.076], [0.418, 1.045, 10.759], [3.353, 7.03, 1.359], [5.985, 10.53, 6.499], [7.222, 8.944, 8.176], [2.215, 1.996, 2.409], [3.913, 10.429, 10.235], [10.856, 0.315, 7.907], [2.076, 0.255, 4.005], [6.952, 9.623, 3.098], [11.013, 8.611, 10.164], [5.127, 7.394, 8.658], [1.583, 10.578, 8.918], [11.028, 9.107, 7.747], [1.08, 10.293, 0.27], [3.294, 9.018, 8.0], [4.426, 1.761, 8.416], [0.742, 7.717, 1.032], [9.478, 3.195, 4.948], [5.394, 10.272, 1.059], [7.242, 6.391, 7.734], [7.181, 7.245, 10.324], [3.865, 1.887, 4.054], [3.327, 6.505, 6.913], [9.02, 11.346, 9.866], [1.718, 5.404, 0.156], [5.457, 1.053, 10.755], [8.361, 1.623, 0.414], [6.912, 7.388, 4.345], [0.475, 3.592, 10.13], [7.389, 4.798, 4.47], [9.288, 5.412, 6.333], [8.3, 11.184, 7.381], [3.454, 0.519, 1.074]], "Si": [[2.264, 10.448, 5.094], [1.389, 2.259, 10.311], [1.858, 6.487, 1.4], [6.75, 7.514, 8.834], [7.52, 2.184, 1.746], [7.922, 8.636, 4.079], [6.792, 10.653, 1.844], [8.912, 0.169, 0.081], [6.729, 5.965, 3.496], [4.562, 11.29, 0.06], [9.318, 0.501, 8.392], [4.159, 7.772, 7.445], [5.308, 2.332, 9.711], [0.894, 8.743, 11.18], [1.048, 5.134, 10.098], [0.5, 10.444, 7.72], [11.098, 7.647, 8.74], [1.878, 5.875, 7.38], [8.412, 4.253, 5.56], [8.762, 5.889, 7.827], [2.803, 9.636, 9.404], [8.033, 3.205, 8.302], [7.462, 9.898, 6.913]]}}, "structure_relaxed_by_dft": {"cubic_cell_side_angstrom": 11.322, "positions_angstrom": {"B": [[2.746, 1.597, 1.066], [4.819, 9.822, 6.049], [2.73, 1.336, 3.415], [0.193, 0.025, 0.175], [8.697, 2.205, 4.137], [3.195, 2.121, 7.827]], "Ba": [[0.401, 2.378, 6.352], [4.307, 8.287, 3.189], [0.017, 7.309, 4.753], [3.092, 4.398, 4.268], [5.638, 1.678, 5.62], [8.934, 7.466, 0.706], [5.283, 5.395, 0.372]], "O": [[3.836, 10.601, 5.518], [9.505, 7.134, 8.32], [8.641, 2.479, 2.795], [3.056, 2.508, 6.564], [1.266, 10.769, 6.329], [8.126, 9.23, 5.604], [2.591, 2.376, 11.276], [1.388, 5.926, 2.961], [9.272, 8.213, 3.405], [2.024, 8.983, 4.452], [4.764, 8.438, 6.089], [1.247, 4.819, 6.247], [8.025, 10.397, 0.819], [4.858, 3.649, 10.028], [11.239, 6.204, 9.826], [2.038, 2.043, 8.655], [0.804, 6.984, 7.627], [6.647, 0.821, 2.318], [2.144, 5.156, 8.899], [10.328, 0.1, 0.833], [6.36, 3.396, 1.593], [5.047, 5.742, 3.541], [8.067, 1.309, 4.842], [7.523, 3.54, 6.651], [6.861, 2.35, 8.89], [2.185, 8.364, 10.328], [9.281, 2.145, 8.113], [8.652, 4.559, 8.745], [7.211, 6.271, 2.037], [0.522, 1.012, 10.625], [3.293, 7.016, 1.407], [5.961, 10.471, 6.416], [7.102, 8.914, 8.173], [2.141, 1.898, 2.246], [3.995, 10.253, 10.139], [10.821, 0.29, 7.89], [1.961, 0.353, 4.041], [6.944, 9.611, 3.15], [10.917, 8.579, 10.158], [5.013, 7.318, 8.592], [1.609, 10.537, 8.94], [11.026, 9.025, 7.741], [0.976, 10.238, 0.387], [3.149, 8.889, 7.935], [4.417, 1.657, 8.321], [0.686, 7.666, 1.101], [9.505, 3.242, 4.868], [5.454, 10.178, 1.035], [7.15, 6.384, 7.661], [7.05, 7.181, 10.282], [3.829, 1.883, 3.882], [3.231, 6.411, 6.811], [9.036, 0.065, 9.875], [1.663, 5.336, 0.289], [5.489, 0.999, 10.642], [8.175, 1.717, 0.405], [6.872, 7.364, 4.376], [0.5, 3.569, 10.098], [7.417, 4.798, 4.364], [9.236, 5.466, 6.288], [8.241, 11.132, 7.414], [3.481, 0.439, 0.999]], "Si": [[2.233, 10.429, 5.057], [1.44, 2.248, 10.151], [1.803, 6.454, 1.5], [6.631, 7.465, 8.79], [7.377, 2.234, 1.773], [7.902, 8.593, 4.101], [6.799, 10.615, 1.88], [8.881, 0.31, 0.14], [6.639, 5.967, 3.497], [4.615, 11.162, 0.008], [9.295, 0.538, 8.368], [4.057, 7.681, 7.363], [5.349, 2.252, 9.563], [0.845, 8.705, 11.195], [1.051, 5.109, 10.134], [0.538, 10.374, 7.733], [11.019, 7.579, 8.748], [1.827, 5.742, 7.409], [8.426, 4.287, 5.48], [8.672, 5.893, 7.787], [2.793, 9.527, 9.373], [8.02, 3.171, 8.178], [7.42, 9.85, 6.911]]}}, "run_times": ["melt and quench on the learned potential PET-MAD-S 1.6 (with VASP's single points, to correct its pressure), 6 runs (98 to 100 atoms): 5,695 to 7,549 s each on 4 vCPUs (AMD EPYC).", "r²SCAN+rVV10 relaxation in VASP, 6 runs (98 to 100 atoms): 329 to 1,218 s each on 16 vCPUs (AMD EPYC).", "r²SCAN response to a field in VASP, 4 runs (98 to 100 atoms): 1,124 to 1,907 s each on 16 vCPUs (AMD EPYC).", "r²SCAN+rVV10 force constants in VASP, 4 runs (98 to 100 atoms): 435 to 753 s each on 16 vCPUs (AMD EPYC).", "r²SCAN+rVV10 elastic constants in VASP, 6 runs (98 to 100 atoms): 749 to 1,090 s each on 16 vCPUs (AMD EPYC).", "HSE06 levels in VASP, 4 runs (98 to 100 atoms): 132 to 220 s each on 16 vCPUs (AMD EPYC, Intel Xeon).", "r²SCAN optical spectrum in VASP, 4 runs (98 to 100 atoms): 333 to 1,014 s each on 16 vCPUs (AMD EPYC, Intel Xeon)."]}